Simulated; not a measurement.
{"formula": "ZnTi(BO3)2", "space_group": "P2_1/c", "property": "point defect", "of": {"defect": "Li on Zn's site"}, "method": {"name": "r²SCAN supercell at one k-point, searched from several starting structures in PBEsol, corrected for its size, and set against HSE06's band edges", "program": "VASP 6.6.1, with our DFT code for the band edges and the permittivity, and pydefect 0.10.1 for the correction", "known_error": "Twenty-four acceptors' levels were 0.26 eV from measured ones on average, and mostly too deep, and localised holes were up to 0.8 eV too deep; formation energies were 0.5 eV off for Schottky and Frenkel pairs, nearly all in halides, and a like calculation of neutral oxygen vacancies was 0.8 eV off."}, "notes": ["Charges from +1 to −1 were calculated, in a supercell of 120 atoms whose images lie 10.5 Å apart. There, at one mean-value k-point, away from Γ, VASP relaxed nine defect structures with PBEsol, and then, with r²SCAN, the best at each charge that the defect held. A relaxation stops, often at its first step in the second functional, once it is predicted to gain under 4 meV more in the first or 8 meV in the second, and that gain is counted. One that runs out of steps may have up to 50 meV left. The size correction (after Kumagai and Oba) uses a static permittivity of 17 to 26 by axis.", "Only the nearest neighbours are listed, so longer bonds may be left out. In such a compound of Ti, HSE06's gap may be too wide as well as too narrow, and the levels' depths err with it. The edges' error also passes into the formation energies of charged states, and of those with a shallow or localised carrier.", "The remaining notes are on the crystal's structure and ground state.", "In a wide-gap oxide of Ti, V, Nb, Ta, Mo or W, the gap in r²SCAN is typically 0 to 15% below the measured edge of absorption, by our tests."], "caution": "Some of these results are doubtful; see the notes after them.", "values": {"host_band_gap_eV": 4.38, "stable_charges": [0, -1], "further_charges_may_be_stable": true, "transition_levels": [{"charges": "0/-1", "above_valence_band_eV": 1.0, "below_conduction_band_eV": 3.38, "kind": "hole localised at the defect"}], "formation_energy_with_fermi_level_at_valence_band_top_eV": {"+1": 2.11, "0": 1.65, "-1": 2.65}, "formation_energy_with_fermi_level_in_mid_gap_eV": 0.46, "growth_for_these_energies": {"favours_the_defect": "most", "chemical_potentials_from_elements_at_0_K_eV": {"Li": -3.51, "Zn": -2.55}, "in_equilibrium_with": ["the phases into which the crystal would decompose, in its place", "O₂ gas at 1000 K and 1 bar", "solid Zn₄B₆O₁₃ from the Materials Project", "solid ZnB₄O₇ from the Materials Project", "solid Li₃B₇O₁₂ from the Materials Project"]}, "unpaired_electrons": {"0": 1, "-1": 0}, "capture_of_a_carrier": {"charge_before": 0, "captures": "electron", "zero_phonon_line_eV": 3.38, "relaxation_energy_eV": 1.29, "mean_phonon_energy_meV": 82, "huang_rhys_factor": 15.7, "classical_barrier_to_nonradiative_capture_eV": 0.85, "emission_peak_if_radiative_eV": 2.1, "emission_width_at_300_K_eV": 0.8}}, "structure": {"cell": {"a": 4.433, "b": 5.65, "c": 8.614, "beta": 119.54}, "sites": [["Zn", "2a", 0, 0, 0], ["Ti", "2d", 0.5, 0, 0.5], ["B", "4e", 0.2483, 0.1294, 0.7472], ["O", "4e", 0.0642, 0.6735, 0.904], ["O", "4e", 0.2742, 0.1959, 0.9081], ["O", "4e", 0.4766, 0.5385, 0.7628]], "relaxed_in": "r²SCAN", "starting_structure": "a calculated one from the Open Quantum Materials Database"}, "ground_state": {"method": "r²SCAN", "program": "our DFT code", "energy_above_hull_meV_per_atom": 72, "magnetic_order": "none"}, "notes_on_the_results": {"notes": ["Aligned by the mean electrostatic potential, HSE06's valence-band top lies 0.83 eV below r²SCAN's, and its conduction-band bottom 0.56 eV above r²SCAN's, whose gap is 2.99 eV with the supercell's settings. Unless it is said below, a deep level stays put while those edges move, so its depth changes by that edge's shift.", "At the level (0/−1) the hole is localised on a single O (one with 1 B, 1 Li and 1 Ti neighbours). Its energy is taken from the orbital that it empties, in the distorted cell with that orbital filled, since r²SCAN would spread it out, and moves with the valence-band top from r²SCAN to HSE06. It isn't known whether the defect can turn positive, since no starting structure put a second hole into the first one's distortion.", "At a charge of −1, it has 6 O at 2.09 to 2.28 Å, where Zn had 6 O at 2.07 to 2.22 Å. At a charge of 0 the defect has the localised hole. 67% of its orbital is on one O, with 13% on another O nearby. The first O's bond to B, of 1.36 Å, lengthens by 0.02 Å, its bond to Ti, of 1.89 Å, lengthens by 0.31 Å, and its bond to Li, of 2.17 Å, shortens by 0.01 Å.", "At a charge of +1 it or the atoms near it can rearrange, but the best such structure that was found misses being stable by 0.47 eV where it comes nearest: it has 6 O at 1.95 to 2.29 Å, where Zn had 6 O at 2.07 to 2.22 Å.", "These energies put the crystal 72 meV per atom above its competing phases of other formulas, so it is taken as level with them, which narrows the chemical potentials' range or fixes them.", "At a charge of 0 the defect can capture an electron from the conduction-band bottom, which frees 3.38 eV. The atoms then move, by 2.3 amu^½ Å in mass-weighted distance, and give 1.29 eV to phonons, so the emission peaks at 2.10 eV. Of that relaxation, 0.33 eV is the correction for the cell's size, mostly for the ions' polarisation beyond it. The motion and its forces are only those within the cell. By the forces that set off that motion, the phonons' mean energy is 82 meV, and so the Huang–Rhys factor is 16. That makes the band 0.76 eV wide at half its height in the cold, and 0.80 eV at 300 K. The two states' parabolas cross 0.85 eV up, which is the classical barrier to capture without light. Any error in HSE06's gap passes into these energies. Stiff modes rule the phonons' mean energy, so the Huang–Rhys factor is a lower bound. The electron is taken from its band's edge, though by this method it first traps itself in this crystal, by 0.74 eV, which would lower the zero-phonon line by as much. In our tests in GaN, this method's emission peaks were 0.15 to 0.9 eV too low.", "By this method a hole also traps itself in the perfect crystal, by 0.75 eV, so no more than the rest of its depth binds it to the defect.", "O₂ is taken as no richer than at 1000 K and 1 bar, and all else is at 0 K. With the Fermi level less than 1.74 eV below the conduction-band bottom its energy is below zero, so it would form until it had pushed the Fermi level back. No growth is in equilibrium with so unstable a crystal. Its own atoms' chemical potentials are on average 0.07 eV higher than those that are used, and one element's may be many times that, which would shift the formation energies, but not the levels."]}, "run_times": {"this_property": ["Our DFT code, r²SCAN single point (20 atoms, 48 k-points): 5 s on 4 vCPUs (AMD EPYC).", "Our DFT code, HSE06 single point with band energies (20 atoms, 36 k-points, bands at 5 k-points): 2.6 min on 16 vCPUs (Intel Xeon).", "Our DFT code, r²SCAN single point with band energies (20 atoms, 96 k-points, bands at 4 k-points): 15 s on 4 vCPUs (Intel Xeon).", "Our DFT code, r²SCAN DFPT Γ-point phonons, permittivity and Born charges with their ground state (20 atoms, 48 k-points, further k-points of its own for the field's response): 46 s on 16 vCPUs (Intel Xeon).", "pydefect, finite-size charge corrections, 16 runs: 2 to 4 s each on 4 vCPUs (AMD EPYC), summing to 38 s.", "Its runs, timed or not, include those on the perfect crystal, and any on an element, but not those behind its hull of competing phases."]}}